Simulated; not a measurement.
{"formula": "Nb6Ru5Ir", "space_group": "Cm", "property": "electric field gradients and quadrupole couplings", "method": {"name": "r²SCAN", "program": "dft", "known_error": "These runs use's own PAW data, which differ from the ground state's."}, "notes": ["The gradients are for atoms at rest. Vzz is the tensor's principal value of largest size. A coupling is the size of eQVzz/h, for the isotope's tabulated quadrupole moment Q (Stone, IAEA, INDC(NDS)-0833, 2021). A site's number counts its element's sites in the structure's order.", "Spin–orbit coupling is left out, which can move the gradients at and beside Ir. In our tests it moved some heavy elements' by next to nothing, and Bi's in Bi₂Se₃ by over half."], "caution": "Some of these results are doubtful; see the notes after them.", "values": {"sites": {"Nb1": {"Vzz_1e21_V_per_m2": 3.43, "asymmetry": 0.61, "isotope": "93Nb", "quadrupole_coupling_size_MHz": 26.5, "highest_NQR_line_MHz": 4.29}, "Nb2": {"Vzz_1e21_V_per_m2": 2.7, "asymmetry": 0.79, "isotope": "93Nb", "quadrupole_coupling_size_MHz": 20.9, "highest_NQR_line_MHz": 3.3}, "Nb3": {"Vzz_1e21_V_per_m2": -3.42, "asymmetry": 0.92, "isotope": "93Nb", "quadrupole_coupling_size_MHz": 26.5, "highest_NQR_line_MHz": 4.1}, "Nb4": {"Vzz_1e21_V_per_m2": 2.72, "asymmetry": 0.23, "isotope": "93Nb", "quadrupole_coupling_size_MHz": 21.0, "highest_NQR_line_MHz": 3.49}, "Nb5": {"Vzz_1e21_V_per_m2": 3.9, "asymmetry": 0.45, "isotope": "93Nb", "quadrupole_coupling_size_MHz": 30.2, "highest_NQR_line_MHz": 4.95}, "Nb6": {"Vzz_1e21_V_per_m2": -1.78, "asymmetry": 0.16, "isotope": "93Nb", "quadrupole_coupling_size_MHz": 13.7, "highest_NQR_line_MHz": 2.29}, "Ru1": {"Vzz_1e21_V_per_m2": 8.44, "asymmetry": 0.22, "isotope": "101Ru", "quadrupole_coupling_size_MHz": 93.8, "highest_NQR_line_MHz": 27.9}, "Ru2": {"Vzz_1e21_V_per_m2": 7.13, "asymmetry": 0.27, "isotope": "101Ru", "quadrupole_coupling_size_MHz": 79.3, "highest_NQR_line_MHz": 23.4}, "Ru3": {"Vzz_1e21_V_per_m2": -5.86, "asymmetry": 0.01, "isotope": "101Ru", "quadrupole_coupling_size_MHz": 65.2, "highest_NQR_line_MHz": 19.6}, "Ru4": {"Vzz_1e21_V_per_m2": -5.13, "asymmetry": 0.02, "isotope": "101Ru", "quadrupole_coupling_size_MHz": 57.1, "highest_NQR_line_MHz": 17.1}, "Ru5": {"Vzz_1e21_V_per_m2": 4.73, "asymmetry": 0.91, "isotope": "101Ru", "quadrupole_coupling_size_MHz": 52.6, "highest_NQR_line_MHz": 14.1}, "Ir": {"Vzz_1e21_V_per_m2": -8.43, "asymmetry": 0.4, "Vzz_axis": "at 75° to its shortest bond (to Nb)", "isotope": "191Ir", "quadrupole_coupling_size_MHz": 166, "highest_NQR_line_MHz": 85.3}}}, "structure": {"cell": {"a": 14.346, "b": 4.32, "c": 7.013, "beta": 119.1}, "sites": [["Nb", "2a", 0, 0, 0], ["Nb", "2a", 0.0089, 0, 0.513], ["Nb", "2a", 0.3199, 0, 0.3257], ["Nb", "2a", 0.3625, 0, 0.8609], ["Nb", "2a", 0.6427, 0, 0.1424], ["Nb", "2a", 0.6936, 0, 0.6893], ["Ru", "2a", 0.1712, 0, 0.4418], ["Ru", "2a", 0.1743, 0, 0.9037], ["Ru", "2a", 0.5028, 0, 0.2914], ["Ru", "2a", 0.5054, 0, 0.7185], ["Ru", "2a", 0.837, 0, 0.5586], ["Ir", "2a", 0.8365, 0, 0.116]], "relaxed_in": "r²SCAN", "starting_structure": "a guess, made by putting other elements into another crystal's structure, and relaxing or resizing it with learned potentials"}, "ground_state": {"method": "r²SCAN", "program": "dft", "energy_above_hull_meV_per_atom": 0, "magnetic_order": "none"}, "notes_on_the_results": {"notes": ["By Löwdin's projections in the DFT code, Ir's d orbitals hold 7.88 electrons, and dxy + dx²−y² − (dxz + dyz)/2 − dz² is −0.08, with z along the axis of Vzz. These counts move charge from anions to cations, so they compare only between sites with like neighbours, and to about 0.03 electron. A positive imbalance makes Vzz more positive, but uneven p orbitals, which aren't counted, often outweigh it.", "The gradient at Ir is less sure than the known error says.", "At Nb1, Nb2, Nb3, Nb4, Nb5, Nb6, Ru1, Ru2, Ru3, Ru4 and Ru5, a coarser mesh of k-points may change the gradient by up to a quarter, or by 0.04 × 10²¹ V/m² where it is small.", "Where the asymmetry is near 1, Vzz's sign and axis say little."]}, "run_times": {"this_property": ["r²SCAN single point with electric field gradients (12 atoms, 1,125 k-points): 41 s on 16 vCPUs (Intel Xeon).", "r²SCAN single point with electric field gradients on a coarser k-mesh as a check (12 atoms, 480 k-points): 66 s on 4 vCPUs (Intel Xeon).", "r²SCAN single point (12 atoms, 480 k-points): 33 s on 16 vCPUs (AMD EPYC).", "Together these used 24 vCPU-minutes."]}}